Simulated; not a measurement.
{"formula": "InP", "space_group": "F-43m", "property": "barrier to an ion's migration", "of": {"ion": "In", "charge": 3, "mechanism": "interstitial", "path": "the easiest"}, "method": {"name": "r²SCAN+rVV10 in a supercell, on paths from nudged elastic bands in the learned potential PET-MAD", "program": "The DFT code, with UPET 0.3.1 and ASE 3.30 for the paths", "known_error": "For insulators' own interstitials we have compared only four barriers with measurements, and plain r²SCAN was 0.2 to 0.4 eV too low for F in three fluorites, and 0.06 for Ag in AgBr."}, "notes": ["The barrier is the least energy, above the lowest form of one isolated interstitial, at which the hops that were found join into an endless path. The energy to make the interstitial, its binding to other defects, and zero-point motion are left out.", "The potential's own values, the hops' lengths and the size corrections come from structures that the learned potential PET-MAD relaxed and DFT didn't. The potential was trained on r²SCAN, and has no notion of charge.", "Each energy has its own size correction, for the strain between the defect and its periodic copies, which the potential finds in a cell of 324 atoms.", "The search follows a limited number of forms and hops, and can miss a lower path.", "Fixed settings of the search for hops, unless a run says otherwise: BFGS relaxes the defect's forms to 0.015 eV/Å or for 150 steps, whichever comes first. A band starts with 5 to 9 images between its ends, and has springs of 1 eV/Å² and the improved tangent. FIRE moves it to 0.3 eV/Å or for 25 steps, and then, with its top image climbing and looser limits for the others, to 0.04 eV/Å or for 80 steps. A band that passes a resting place is split there. A top image that hasn't settled is then moved on its own, by BFGS. A hop is given up if its ends relax to other places, if over 0.12 eV/Å is left on its top image, or if an atom jumps over 2.2 Å between images. In a larger cell BFGS relaxes each form and saddle to 0.01 eV/Å or for 110 steps, with a saddle kept from moving along its band. Any band still running 120 minutes into the search is stopped, and so is any relaxation at 180 minutes.", "Fixed settings of DFT's correction of a hop: it takes up to 10 quasi-Newton steps, which start from the potential's force constants and move no atom over 0.2 Å. They end once the next is predicted to change the energy by under 0.02 eV, or 0.06 after the last that is allowed, and that change is added. A saddle whose first forces reach 0.15 eV/Å (rms) is also tested by a step off it."], "caution": "The crystal's structure or ground state is in some doubt; see the notes after the results.", "structure": {"cell": {"a": 5.886}, "sites": [["In", "4a", 0, 0, 0], ["P", "4c", 0.25, 0.25, 0.25]], "relaxed_in": "r²SCAN+rVV10", "starting_structure": "a measured one from the Crystallography Open Database"}, "values": {"barrier_eV": 0.89, "path_crosses_the_crystal": "in all three directions", "hops_calculated_in_DFT": [{"between": "form A and form B", "length_Å": 2.51, "direction": "along ⟨111⟩", "saddle_above_the_lowest_form_eV": 0.89}], "neighbours_of_the_moving_ion": {"at_the_limiting_saddle": "3 P at 2.57 Å and 4 In at 2.86 to 3.20 Å", "nearest_other_atom_there": "P at 3.44 Å", "nearest_P_there_had_they_not_moved": "2.58 Å"}, "size_correction_in_the_barrier_eV": 0.01, "by_the_learned_potential_alone": {"barrier_eV": 0.96, "energies_along_the_limiting_hop_without_size_correction_eV": [0.0, 0.17, 0.66, 0.95, 0.74, 0.39, 0.34], "limiting_hop_bows_by_Å": 0.0}}, "ground_state": {"method": "r²SCAN+rVV10", "program": "dft", "energy_above_hull_meV_per_atom": 0, "magnetic_order": "none"}, "notes_on_the_results": {"notes": ["The supercell has 54 atoms and repeats every 12.5 Å, with the crystal's lattice held. The interstitial is made by adding In³⁺, against a uniform background charge, so no polaron goes with it. A real interstitial may take a lower charge than that.", "As the potential relaxes it, without DFT, the interstitial can rest in several forms. Form A is at (0.00, 0.00, 0.50), with 4 P at 2.62 Å and 6 In at 3.10 Å. Form B, which is 0.42 eV higher, is at (0.25, 0.25, 0.75), with 6 P at 2.94 to 3.04 Å and 4 In at 2.79 Å.", "On the potential's interstitial and saddle, r²SCAN+rVV10 found forces of 0.36 eV/Å (rms). Relaxing them in r²SCAN+rVV10 moved atoms by up to 0.49 Å. That took 2 steps for the interstitial and 4 steps for the saddle.", "In the supercell the potential has 0.95 eV for the saddle that limits its own easiest path, and on the same structures, with no atom moved, a second potential, PET-OMat, has 1.00 eV.", "The remaining notes are on the crystal's structure and ground state.", "At its size, the gap in r²SCAN+rVV10 is typically 20 to 40% too narrow, by our tests, and can be under half the real one."]}, "run_times": {"this_property": ["The learned potential PET-MAD, relaxations and nudged elastic bands for an interstitial's hops (55 atoms, at least 2 paths, minima and saddles relaxed again with 325 atoms): 2.2 min on 16 vCPUs (AMD EPYC).", "The learned potential PET-MAD, finite-difference Hessian to precondition DFT's steps, 2 runs (55 atoms): 42 to 45 s each on 4 vCPUs (AMD EPYC).", "r²SCAN+rVV10 single point, 9 runs (55 atoms, 1 k-point, charged cell): 2.8 to 6.4 min each on 4 vCPUs, summing to 42 min.", "Together these used 3.5 vCPU-hours."]}}